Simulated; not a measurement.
{"material": "amorphous Fe₇₂Co₁₇P₁₁", "nominal_atomic_percent": {"Co": 17.0, "Fe": 72.0, "P": 11.0}, "how_its_cells_were_made": "The learned potential PET-OMat-S 1.0 cooled 4 melts of about 100 atoms (starting temperature 1600 to 1800 K) at 18 to 20 K/ps, with its pressure corrected to DFT's, to 45% of their starting temperature, and then to 300 K in a few ps. VASP, in r²SCAN at one k-point, with collinear spin from a ferromagnetic start, then relaxed each glass's atoms and volume at 0 K. So fast a quench leaves more disorder than a real glass has, and the composition may really crystallise or unmix.", "cell": "Number 2 of 4. One cell's values scatter about the glass's.", "atoms_in_the_cell": {"Co": 17, "Fe": 72, "P": 11}, "structure": {"method": "A learned potential's quench, relaxed in r²SCAN by VASP.", "cubic_cell_side_angstrom": 10.58, "positions_angstrom": {"Co": [[7.03, 9.58, 4.68], [9.54, 5.36, 2.52], [7.81, 7.07, 3.52], [10.2, 4.37, 6.06], [3.02, 5.65, 1.29], [2.97, 2.82, 1.18], [0.87, 2.16, 5.93], [9.53, 0.42, 7.3], [7.8, 7.22, 7.78], [0.98, 8.42, 9.72], [1.23, 4.68, 7.7], [7.35, 9.53, 7.62], [0.65, 10.29, 2.64], [4.14, 8.51, 1.78], [10.02, 7.7, 2.66], [9.98, 6.59, 7.13], [5.4, 3.93, 3.64]], "Fe": [[4.9, 5.29, 9.49], [7.14, 8.74, 2.0], [0.26, 3.85, 3.85], [4.77, 6.11, 2.78], [7.17, 1.56, 4.08], [8.37, 6.92, 1.05], [8.95, 0.59, 1.6], [6.11, 3.4, 5.76], [0.66, 0.11, 0.13], [7.97, 5.15, 6.43], [2.91, 0.48, 1.5], [3.02, 10.07, 3.74], [3.21, 8.93, 8.28], [6.91, 1.09, 6.63], [1.88, 1.79, 3.71], [1.46, 6.49, 5.92], [4.77, 1.85, 7.3], [4.42, 1.88, 3.02], [5.72, 7.0, 0.67], [3.7, 2.48, 5.24], [9.61, 8.96, 8.48], [7.2, 5.81, 9.6], [0.96, 8.35, 4.29], [2.82, 0.31, 6.46], [6.24, 5.79, 4.7], [5.53, 10.4, 2.59], [7.5, 8.54, 9.92], [9.36, 8.56, 5.87], [4.99, 0.23, 5.15], [9.12, 9.65, 3.5], [7.12, 3.16, 10.51], [6.29, 0.93, 9.11], [3.87, 5.99, 5.17], [10.53, 2.46, 8.11], [9.85, 1.6, 3.86], [5.8, 5.84, 7.17], [5.45, 7.69, 8.84], [2.45, 2.49, 7.69], [5.19, 8.29, 4.07], [8.71, 2.65, 6.13], [9.83, 6.24, 4.69], [9.74, 2.41, 10.44], [1.67, 2.23, 10.0], [1.39, 5.99, 3.23], [1.05, 8.72, 7.01], [3.11, 8.55, 5.68], [3.01, 4.08, 3.21], [8.89, 3.02, 2.11], [4.03, 4.22, 7.27], [3.52, 0.65, 9.2], [5.34, 8.19, 6.5], [7.06, 5.06, 1.93], [6.5, 3.6, 8.12], [4.39, 2.9, 9.5], [9.09, 4.76, 0.33], [8.12, 4.08, 4.15], [8.8, 0.31, 9.73], [5.05, 9.52, 10.44], [2.14, 4.19, 5.5], [9.53, 6.77, 9.49], [0.59, 6.41, 0.74], [3.25, 7.2, 10.13], [9.7, 8.91, 0.65], [1.14, 0.23, 8.28], [0.88, 4.04, 1.43], [1.66, 8.39, 1.71], [3.45, 6.54, 7.58], [5.17, 1.48, 0.69], [8.97, 4.35, 8.46], [2.62, 4.69, 9.71], [0.61, 10.47, 5.28], [4.9, 4.12, 1.16]], "P": [[2.74, 9.46, 10.5], [6.98, 10.56, 0.57], [8.22, 2.09, 8.45], [5.05, 10.17, 7.6], [3.03, 7.6, 3.53], [0.38, 4.26, 9.72], [0.48, 1.82, 1.75], [7.3, 7.57, 5.65], [1.37, 6.81, 8.41], [6.58, 2.68, 2.17], [8.7, 0.3, 5.35]]}}, "density": {"method": "The volume that VASP's r²SCAN gave after the learned potential's quench.", "known_error": "Against 31 measured amorphous metals it was 3% high on average, and its root-mean-square error in a change was 9%.", "g_per_cm3": 7.52}}